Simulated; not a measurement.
{"formula": "CoNi8Sn2S2", "space_group": "I-4m2", "property": "magnetic ground state among collinear orders", "method": {"name": "r²SCAN", "program": "dft", "known_error": "On metals of V to Ni other than oxides and halides in our tests, it told rightly whether a magnet has a net moment or is an antiferromagnet in 82 of 96, made strong magnets' net moments 14% too large on average, and gave moments to 13 of 22 that have no magnetic order. Its competing phases and elements may have used any of our builds. Put on one zero, their energies agreed within 0.13 meV per atom in nine of ten, but about one magnetic run in fifty ended in another state."}, "notes": ["The moments are spins alone, and a site's is that within a sphere whose radius is about 0.4 of its atom's shortest bond.", "A label such as Ni1 counts that element's sites, in the structure's order.", "The values with spin–orbit coupling rest on a further run, with no atom moved and the spins started along c. All the others leave it out.", "Plain r²SCAN's moments in the antiferromagnetic metals that we tested were about right where the measured ones are large, but 1 to 2 μB too high where those are about 2 μB or less. Plain r²SCAN also gives moments, small or large, to many metals that have no magnetic order."], "caution": "Some of these results are doubtful; see the notes after them.", "values": {"magnetic_order": "antiferromagnetic", "kind_of_order_is_decided_in_this_method": false, "net_moment_μB_per_formula_unit": 0.0, "site_moments_μB": {"Co": [1.66, -1.66], "Ni1": [0.06, -0.06, 0.03, -0.03], "Ni2": [0.04, -0.04, 0.0], "Ni4": [0.04, -0.04], "S": [0.04, -0.04, 0.0]}, "with_spin_orbit": {"sizes_of_spin_moments_μB": {"Co": 1.66}}, "without_it_on_the_same_k_points": {"sizes_of_spin_moments_μB": {"Co": 1.67}}, "list_of_orders": [{"order": "the ground state's order (spins opposed in half of the Co–Co pairs at 3.67 Å and half at 12.81 Å)", "energy_meV_per_magnetic_atom": -4.3}, {"order": "parallel spins", "energy_meV_per_magnetic_atom": 0}, {"order": "spins opposed in all of the Co–Co pairs at 3.67 Å and half at 12.81 Å", "energy_meV_per_magnetic_atom": 3.5}, {"order": "spins opposed in none of the Co–Co pairs at 3.67 Å and all at 12.81 Å", "energy_meV_per_magnetic_atom": 4.6}]}, "structure": {"cell": {"a": 3.679, "c": 25.001}, "sites": [["Co", "2a", 0, 0, 0], ["Ni", "4e", 0, 0, 0.1022], ["Ni", "4e", 0, 0, 0.25], ["Ni", "4e", 0, 0, 0.3999], ["Ni", "4f", 0, 0.5, 0.1779], ["Sn", "4f", 0, 0.5, 0.6754], ["S", "4f", 0, 0.5, 0.0513]], "relaxed_in": "r²SCAN", "starting_structure": "a calculated one, made by putting other elements into a structure from the Materials Project or the Crystallography Open Database and relaxing it with the learned potential PET-OMat"}, "ground_state": {"method": "r²SCAN", "program": "dft", "energy_above_hull_meV_per_atom": 39}, "notes_on_the_results": {"notes": ["By their coarse meshes of k-points, the list's energies can be several meV off.", "The magnetic order is undecided, since the lowest states are too close to rank with confidence. One of them has a net moment of 2.0 μB per formula unit, and the values are for another. Spins are opposed in half of the Co–Co pairs at 3.68 Å and in all at 5.20 Å. The spins form alternating (101) layers, 3.6 Å apart.", "This is the lowest state found from five collinear starts. The list's distances and energies, per Co, are from rougher runs with fewer k-points, on the structure to which parallel spins first relaxed. With the two compared states relaxed and with the full k-points, this state lies 1.2 meV per Co below parallel spins. The list leaves out the state without moments, which lies at +234.", "Parallel spins gain 11.9 meV per Co by a distortion that changes the crystal's symmetry, to which an opposed order led, and the comparison allows for that.", "In its magnetic order, a distortion strains the crystal by up to 0.2% and shifts atoms by up to 0.03 Å, which is averaged out in the structure that is given. Before that averaging, Co has 4 S (1 at 2.22, 1 at 2.23 and 2 at 2.26 Å)."]}}